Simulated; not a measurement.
{"formula": "CdBeSe2", "space_group": "Pmn2_1", "property": "infrared spectrum", "method": {"name": "r²SCAN, from the harmonic vibrations at Γ and the Born charges", "program": "dft", "known_error": "In our tests of r²SCAN on 200 measured infrared and Raman lines of 41 crystals, half of the frequencies were within 1.6% and nine in ten within 7%, soft ones worst, but no intensity was compared with a measurement."}, "notes": ["By symmetry, the optical modes are 4A2, seen in Raman spectra alone; and 7A1 + 3B1 + 7B2, seen in both Raman and infrared spectra.", "Only a few kinds of bond are examined in naming a mode's motion, so it may also stretch others.", "The lines are at their harmonic, transverse frequencies. Stability away from Γ wasn't calculated. Intensities are areas, averaged over directions and for a mole of the formula as it's written. A relative one has the largest as 100, and is null where symmetry forbids the line. Brackets give the direction of the field that is absorbed. Only the main shares of the kinetic energy are given.", "The remaining notes are on the crystal's structure and ground state.", "The gap in r²SCAN is typically 20 to 30% too narrow, by our tests."], "caution": "Some of these results are doubtful; see the notes after them.", "values": {"infrared_active_lines": 17, "strongest_line_cm-1": 473, "its_intensity_km_per_mol": 428, "total_intensity_km_per_mol": 1493, "highest_polar_longitudinal_frequency_cm-1": 519, "lines": [{"frequency_cm-1": 40, "symmetry": "A2", "relative_intensity": null, "raman_active": true, "kinetic_energy": "Cd 69%, Se 31%"}, {"frequency_cm-1": 61, "symmetry": "A1 (∥ c)", "relative_intensity": 0, "raman_active": true, "kinetic_energy": "Cd 67%, Se 31%"}, {"frequency_cm-1": 68, "symmetry": "B1 (∥ a)", "relative_intensity": 2, "raman_active": true, "kinetic_energy": "Se 67%, Cd 27%"}, {"frequency_cm-1": 85, "symmetry": "B2 (∥ b)", "relative_intensity": 0, "raman_active": true, "kinetic_energy": "Cd 64%, Se 34%"}, {"frequency_cm-1": 117, "symmetry": "A1 (∥ c)", "relative_intensity": 4, "raman_active": true, "kinetic_energy": "Se 60%, Cd 34%"}, {"frequency_cm-1": 121, "symmetry": "A2", "relative_intensity": null, "raman_active": true, "kinetic_energy": "Se 90%"}, {"frequency_cm-1": 140, "symmetry": "B2 (∥ b)", "relative_intensity": 9, "raman_active": true, "kinetic_energy": "Cd 51%, Se 47%"}, {"frequency_cm-1": 166, "symmetry": "A1 (∥ c)", "relative_intensity": 0, "raman_active": true, "kinetic_energy": "Se 94%"}, {"frequency_cm-1": 170, "symmetry": "B1 (∥ a)", "relative_intensity": 14, "raman_active": true, "kinetic_energy": "Se 67%, Cd 33%"}, {"frequency_cm-1": 178, "symmetry": "A2", "relative_intensity": null, "raman_active": true, "kinetic_energy": "Se 71%, Cd 29%"}, {"frequency_cm-1": 185, "symmetry": "B2 (∥ b)", "relative_intensity": 6, "raman_active": true, "kinetic_energy": "Se 88%"}, {"frequency_cm-1": 188, "symmetry": "A1 (∥ c)", "relative_intensity": 0, "raman_active": true, "kinetic_energy": "Se 67%, Cd 32%"}, {"frequency_cm-1": 199, "symmetry": "A1 (∥ c)", "relative_intensity": 15, "raman_active": true, "kinetic_energy": "Se 76%, Cd 24%"}, {"frequency_cm-1": 201, "symmetry": "B2 (∥ b)", "relative_intensity": 4, "raman_active": true, "kinetic_energy": "Se 84%, Cd 16%"}, {"frequency_cm-1": 207, "symmetry": "B2 (∥ b)", "relative_intensity": 1, "raman_active": true, "kinetic_energy": "Se 83%, Cd 16%"}, {"frequency_cm-1": 336, "symmetry": "A2", "relative_intensity": null, "raman_active": true, "kinetic_energy": "Be 92%", "motion": "stretches Be–Se"}, {"frequency_cm-1": 386, "symmetry": "B1 (∥ a)", "relative_intensity": 100, "raman_active": true, "kinetic_energy": "Be 91%", "motion": "stretches Be–Se"}, {"frequency_cm-1": 433, "symmetry": "A1 (∥ c)", "relative_intensity": 50, "raman_active": true, "kinetic_energy": "Be 91%", "motion": "stretches Be–Se"}, {"frequency_cm-1": 473, "symmetry": "B2 (∥ b)", "relative_intensity": 100, "raman_active": true, "kinetic_energy": "Be 94%", "motion": "stretches Be–Se"}, {"frequency_cm-1": 490, "symmetry": "A1 (∥ c)", "relative_intensity": 40, "raman_active": true, "kinetic_energy": "Be 94%", "motion": "stretches Be–Se"}, {"frequency_cm-1": 513, "symmetry": "B2 (∥ b)", "relative_intensity": 2, "raman_active": true, "kinetic_energy": "Be 98%", "motion": "stretches Be–Se"}]}, "structure": {"cell": {"a": 3.918, "b": 8.101, "c": 5.614}, "sites": [["Cd", "2a", 0, 0.1479, 0], ["Be", "2a", 0, 0.6087, 0.001], ["Se", "2a", 0, 0.4086, 0.2799], ["Se", "2a", 0, 0.8492, 0.1897]], "relaxed_in": "r²SCAN", "starting_structure": "a calculated one from the Alexandria database"}, "ground_state": {"method": "r²SCAN", "program": "dft", "energy_above_hull_meV_per_atom": 57, "magnetic_order": "none"}, "notes_on_the_results": {"notes": ["The second strongest line, at 386 cm⁻¹, is 100% as strong as the strongest, so a small error could make them change places.", "The Born charges, as means over directions and each element's atoms, are 2.17 for Cd, 1.81 for Be and −1.99 for Se. A line's dipole needn't follow from the mean Born charges, since their principal values run from −2.45 to −1.71 for Se."]}, "run_times": {"this_property": ["r²SCAN DFPT Γ-point phonons, permittivity and Born charges with their ground state (8 atoms, 96 k-points, further k-points of its own for the field's response): 57 s on 16 vCPUs (Intel Xeon)."]}}